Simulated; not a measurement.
{"fragment": "Ru(CH3NC(CH3)NCH2)(Me-amd)(CO)2", "formula": "RuC10H17N4O2", "abbreviations": {"Me-amd": "N,N'-dimethylacetamidinate, C4H9N2"}, "face": "CsCl-type RuSi(110)", "about": "Part of a network of reactions for the thermal atomic layer deposition of RuSi on itself. The slab was cut from the crystal at rev-vdW-DF2's lattice (a = 2.931 Å), and is 6.3 Å thick, with its lowest 50% of atoms held and Ru and Si outermost. In rev-vdW-DF2 it had the lowest surface energy of 8 endings of 5 low-index faces that aren't polar, each in its smallest cell, at chemical potentials midway between those of the film's equilibria with its two neighbouring solids. In rev-vdW-DF2's tests of this slab with Cl, CO and an adatom, a finer k-mesh than the energies' moved an energy of adsorption by up to 0.03 eV (1.5%), a wider cell (where the site was the same) by 0.02 eV (1.1%), and more held layers by 0.04 eV (2.2%), where the percentages are of those energies' mean size. The film is taken to be this form of the crystal, though it may grow in another, or be amorphous.", "method": "Plane-wave PAW DFT. rev-vdW-DF2 made the structures and vibrations, from starts that learned potentials proposed, and r²SCAN+rVV10, optB88-vdW and RPBE are single points on those structures. optB88-vdW is close kin to rev-vdW-DF2, so their agreement shows little, and RPBE has no dispersion, so it binds large fragments too weakly. A star marks what is adsorbed. Each fragment is alone in its cell on a clean face, where a film that grows is crowded and rough. Energies are electronic, with no zero-point energy unless they say so. The slab is Ru56Si56, with its lowest 56 atoms held, in a cell of 1.70 nm² by 25 Å, with a dipole correction. Its k-mesh is 2×2 shifted for structures and 3×3 for energies, which are extrapolated from a Gaussian smearing of 0.2 eV. Each energy had a search for lower electronic states. rev-vdW-DF2's also tested for a magnet, and the other methods have spin only where it found one. Free molecules and solids were relaxed in rev-vdW-DF2 too, in cells and meshes of their own, and each method has one cutoff for them and the slab. Atoms count as bonded within 1.22 times the sum of their covalent radii plus 0.1 Å, and hollows of different stacking aren't told apart. Wavenumbers are with the slab held still, so by the reduced mass the stretch of a bond to one of its atoms is too low, by up to about half where that atom is much the lighter.", "search": "The learned potential PET-MAD relaxed 112 starts, which were made by docking it at random sites. It then tried 96 changes to the lowest. Another learned potential relaxed 144 more starts. DFT relaxed 4 of the proposed structures.", "known_errors": ["Against 9 binding energies of H, O and small molecules on Ru, Rh and Ir, derived from measurements, the mean absolute error was 0.33 eV (29% of the mean size) in rev-vdW-DF2, 0.49 (43%) in r²SCAN+rVV10, 0.33 (29%) in optB88-vdW and 0.29 (25%) in RPBE. In rev-vdW-DF2, all of them were too strong. RPBE's error is mostly that of NH₃ and two alkanes, which it binds too weakly or not at all. In rev-vdW-DF2, 7 differences between them of over 0.2 eV (0.61 on average) were 25% off, and 100% had the right sign. So rev-vdW-DF2 missed our pass mark (0.2 eV and 25%, with differences under 50% off and 85% right in sign). Trends between faces are barely tested. No measured case had a halogen, a precursor or a large ligand, or was on Mo or a compound.", "In all 26 whole reactions that were checked against tabulated enthalpies (of metal halides, carbonyls and RuO₄), all four methods put the way from the gaseous precursor to the film too far uphill, by a mean 1.6 to 1.9 eV a molecule (47% to 57% of the mean size). Their spread doesn't show this error, and how it's shared among the steps is unknown.", "A random 75 early fragments were searched again, about three times as hard and from another seed. In rev-vdW-DF2 that found a state over 0.1 eV lower (3% of a mean formation energy) in 6 of them, by at most 0.8 eV. The larger ones among them had had about 50 to 65 starts on PET-MAD, where later ones have 112."], "first_starts_that_became_something_else_on_PET-MAD": {"Ru(CH3NC(CH3)NCH2)(Me-amd)(CO)* + CO*": 16, "Ru(CH3NC(CH3)NCH2)(Me-amd)(OCCO)*": 8, "Ru(CH3NC(CH3)N(CH3)CO)(CH3NC(CH3)NCH2)(CO)*": 4, "Ru(Me-amd)(CO)2* + CH3NC(CH3)NCH2*": 4, "others": 7}, "formation_energy_eV": {"reaction": "Ru(solid) + 10 CH4(g) + 4 NH3(g) + 2 H2O(g) → Ru(CH3NC(CH3)NCH2)(Me-amd)(CO)2* + 19.5 H2(g)", "rev-vdW-DF2": 10.63, "r²SCAN+rVV10": 12.19, "optB88-vdW": 10.13, "RPBE": 15.98, "range": "5.85 eV, 48% of their mean size (2.06 eV without RPBE)", "signs": "agree"}, "in_rev-vdW-DF2": {"bonded": "Ru to 2 Ru and 1 Si; C to 1 Ru (×3); N to 1 Si; N to 1 Ru (×2)", "bonds_to_the_slab_Å": {"Ru1–Si(s)": [2.29], "Ru1–Ru(s)": [2.78, 2.86], "C2–Ru(s)": [2.19], "N5–Si(s)": [1.81], "N20–Ru(s)": [2.16], "N26–Ru(s)": [2.33], "C31–Ru(s)": [2.05], "C33–Ru(s)": [2.1]}, "own_bonds_Å": {"C2–N5": 1.48, "N5–C6": 1.35, "C6–C7": 1.5, "Ru1–N11": 2.1, "C6–N11": 1.32, "N11–C12": 1.46, "C16–N20": 1.46, "N20–C21": 1.32, "C21–C22": 1.51, "Ru1–N26": 2.43, "C21–N26": 1.39, "N26–C27": 1.48, "Ru1–C31": 2.0, "C31–O32": 1.19, "Ru1–C33": 1.98, "C33–O34": 1.19}, "bader_charge_e": -1.7, "bader_charges_e": {"Ru1": 0.33, "C2": 0.1, "N5": -1.41, "C6": 1.04, "C7": 0.02, "N11": -1.11, "C12": 0.33, "C16": 0.32, "N20": -1.11, "C21": 0.96, "C22": 0.01, "N26": -1.04, "C27": 0.32, "C31": 0.71, "O32": -1.11, "C33": 0.74, "O34": -1.12}, "work_function_eV": {"clean": 5.13, "with_it": 3.99}, "d_band_centre_of_the_bonded_atoms_when_clean_eV": -1.32, "largest_move_of_a_slab_atom_Å": 0.53, "poses_and_their_eV_above_it_on_the_structures_mesh": [["Ru to 2 Ru and 1 Si; C to 1 Ru (×3); N to 1 Si; N to 1 Ru (×2)", 0.0], ["Ru to 2 Ru and 2 Si; C to 1 Ru (×3); N to 1 Si (×2); N to 1 Ru (×2)", 0.24], ["Ru to 2 Ru and 2 Si; C to 1 Ru (×2); N to 1 Si; N to 1 Ru (×2)", 0.39]], "structure_Å": "Ru1 0.00 0.00 1.95; C2 3.08 3.09 2.07; H3 2.32 3.68 2.59; H4 4.08 3.37 2.43; N5 2.81 1.64 2.24; C6 2.36 1.20 3.44; C7 2.96 1.79 4.68; H8 3.85 2.39 4.45; H9 3.26 0.99 5.38; H10 2.23 2.42 5.21; N11 1.39 0.31 3.50; C12 0.93 -0.14 4.81; H13 0.11 -0.86 4.67; H14 1.73 -0.64 5.39; H15 0.53 0.70 5.40; C16 3.88 -1.84 2.87; H17 3.68 -1.74 3.95; H18 4.56 -2.69 2.71; H19 4.41 -0.93 2.54; N20 2.65 -1.96 2.09; C21 1.62 -2.55 2.65; C22 1.79 -3.45 3.85; H23 1.25 -4.39 3.66; H24 1.39 -3.02 4.78; H25 2.84 -3.71 4.01; N26 0.35 -2.40 2.12; C27 -0.74 -3.02 2.90; H28 -1.70 -2.70 2.48; H29 -0.72 -4.13 2.83; H30 -0.72 -2.73 3.96; C31 -2.00 0.02 2.03; O32 -2.67 -0.09 3.01; C33 -0.11 1.98 2.03; O34 -0.21 2.79 2.89; Si(s) 0.43 -0.66 -0.20; Ru(s) 0.23 1.93 -0.04; Ru(s) -2.08 0.17 -0.01; Ru(s) 2.79 3.54 -0.06; Si(s) 2.75 1.05 0.52; Ru(s) 2.73 -1.49 -0.02; Ru(s) 0.38 -3.19 -0.07"}, "doubts": ["Some of these results are doubtful; see the notes after them."], "notes_on_the_results": {"doubts": ["In DFT 1 of its 4 starts didn't stay whole, and the lowest of those became Ru(CH3NC(CH3)NCH2)(Me-amd)(CO)* + CO*, so this minimum may be a high and short-lived one, whose energy is no guide to how strongly the face binds it."]}, "run_times": ["a search for a fragment's poses with the learned potential PET-MAD (146 atoms): 3,168 s on 16 vCPUs (Intel Xeon).", "relaxations with a learned potential, and not DFT (146 atoms): 18 s on one shared H100.", "rev-vdW-DF2 relaxation of a slab, 5 runs (112 to 146 atoms): 51 to 407 s each on 16 vCPUs (AMD EPYC).", "rev-vdW-DF2 single point on a slab, with a search for lower electronic states, 3 runs (112 to 146 atoms): 32 to 686 s each on 16 vCPUs (AMD EPYC, Intel Xeon).", "r²SCAN+rVV10 single point on a slab, with a search for lower electronic states, 2 runs (112 to 146 atoms): 232 to 415 s each on 16 vCPUs (AMD EPYC).", "optB88-vdW single point on a slab, with a search for lower electronic states, 2 runs (112 to 146 atoms): 64 to 83 s each on 16 vCPUs (AMD EPYC).", "RPBE single point on a slab, with a search for lower electronic states, 2 runs (112 to 146 atoms): 51 to 77 s each on 16 vCPUs (AMD EPYC).", "rev-vdW-DF2 force constants of an adsorbate by finite differences in the DFT code, 6 runs (146 atoms): 900 to 2,240 s each on 16 vCPUs (AMD EPYC, Intel Xeon)."]}